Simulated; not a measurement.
{"formula": "Zr2PdGa8", "space_group": "P4/mmm", "property": "relaxed structure and formation energy", "method": {"name": "r²SCAN", "program": "dft", "known_error": "On alloys and other crystals with few anions or none in our tests, it missed measured formation enthalpies by 0.05 eV per atom and volumes by 1.5% on average. Its competing phases and elements may have used any of our builds. Put on one zero, their energies agreed within 0.13 meV per atom in nine of ten, but about one magnetic run in fifty ended in another state."}, "notes": ["A learned potential took the relaxation's first steps, and DFT finished it. No distortion of lower symmetry was looked for, except any that an order of spins or orbitals brings, so the crystal may be unstable against one.", "The hull is built from a list of measured and predicted phases of these elements, in the same method. Most of those were relaxed by a learned potential and then loosely by DFT, which in a few left the potential's cell as it was.", "In our tests the cohesive energies of 22 transition metals missed by 0.4 eV per atom on average, and a compound carries its elements' errors in proportion.", "The states at the Fermi level are averaged over about 0.1 eV.", "A label such as Ga1 counts that element's sites, in the structure's order.", "The formation energy is relative to ω-Zr (lower in r²SCAN than its usual form), fcc Pd (ferromagnetic in r²SCAN, unlike the real metal; the moments lower that metal by about 10 meV per Pd atom) and α-Ga.", "Our list of phases has no other structure of this formula, so none was compared."], "values": {"formation_energy_eV_per_atom": -0.457, "energy_above_hull_meV_per_atom": 47, "cohesive_energy_eV_per_atom": 3.93, "band_gap_eV": 0.0, "states_at_fermi_level_per_eV_per_atom": 0.27, "unenhanced_sommerfeld_coefficient_mJ_per_K2_per_mol_of_atoms": 0.63, "density_g_per_cm3": 7.45, "volume_Å3_per_atom": 17.17, "magnetic_order": "none", "dimensions_of_bonding": 3, "is_polar": false, "nearest_neighbours_Å": {"Pd–Ga": 2.53, "Ga–Ga": 2.82, "Zr–Ga": 2.87}, "neighbours": {"Zr": "12 Ga (4 at 2.87, 4 at 2.89 and 4 at 2.97 Å) and 1 Pd at 3.39 Å", "Pd": "8 Ga at 2.53 Å and 2 Zr at 3.39 Å", "Ga1": "4 Zr at 2.87 Å and 8 Ga (4 at 2.92 and 4 at 2.97 Å) [cuboctahedron]", "Ga2": "8 Ga (4 at 2.84 and 4 at 2.92 Å) and 4 Zr at 2.97 Å [cuboctahedron]", "Ga3": "2 Pd at 2.53 Å (112° apart), 7 Ga (1 at 2.82, 2 at 2.84 and 4 at 2.97 Å) and 2 Zr at 2.89 Å"}, "shortest_distances_of_other_pairs_Å": {"Zr–Zr": 3.91}, "lowest_mixture_of_other_formulas": [{"formula": "ZrGa3", "space_group": "I4/mmm", "share_of_atoms": 0.727, "formation_energy_eV_per_atom": -0.521, "structure_is_from": "the Materials Project"}, {"formula": "Pd3Ga7", "space_group": "Im-3m", "share_of_atoms": 0.182, "formation_energy_eV_per_atom": -0.418, "structure_is_from": "the Materials Project"}, {"formula": "Pd2Ga3", "space_group": "P-3m1", "share_of_atoms": 0.091, "formation_energy_eV_per_atom": -0.538, "structure_is_by_analogy": true}], "energy_above_that_mixture_meV_per_atom": 47}, "structure": {"cell": {"a": 4.203, "c": 10.69}, "sites": [["Zr", "2g", 0, 0, 0.3173], ["Pd", "1a", 0, 0, 0], ["Ga", "2e", 0, 0.5, 0.5], ["Ga", "2h", 0.5, 0.5, 0.3105], ["Ga", "4i", 0, 0.5, 0.1321]], "relaxed_in": "r²SCAN", "before_relaxation": {"source": "a calculated one from the Alexandria database", "space_group": "P4/mmm", "cell": {"a": 4.255, "c": 10.763}, "sites": [["Zr", "2g", 0, 0, 0.3164], ["Pd", "1a", 0, 0, 0], ["Ga", "2e", 0, 0.5, 0.5], ["Ga", "2h", 0.5, 0.5, 0.3119], ["Ga", "4i", 0, 0.5, 0.1337]]}}, "notes_on_the_results": {"notes": ["No lower state came from starting with parallel or opposed spins."]}, "run_times": {"relaxation_and_ground_state": ["The learned potential PET-MAD, first guess at the structure, which DFT may not use (11 atoms): 11 s on 4 vCPUs (Intel Xeon).", "r²SCAN single point, 8 runs (11 atoms): from 9 s (196 k-points, light settings) to 22 s (196 k-points, spin-polarised, light settings) on 4 vCPUs (AMD EPYC), summing to 1.8 min.", "r²SCAN single point, 4 runs (22 atoms, spin-polarised, light settings): from 11 s (100 k-points) to 14 s (108 k-points) on 16 vCPUs (AMD EPYC), summing to 49 s.", "r²SCAN relaxation, 2 runs (11 atoms): 9 s (196 k-points, 6 steps) and 11 s (486 k-points, 4 steps) on 16 vCPUs (AMD EPYC).", "r²SCAN single point with band energies (11 atoms, 256 k-points, bands at 126 k-points): 11 s on 16 vCPUs (AMD EPYC).", "Together these used 29 vCPU-minutes."]}}